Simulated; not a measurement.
{"formula": "Ti2CoAg", "space_group": "P4/mmm", "property": "orbital make-up of the electronic states", "method": {"name": "r²SCAN, with Löwdin's projections of the states", "program": "our DFT code", "known_error": "In our tests on 61 crystals, our DFT code and VASP agreed within 0.05 eV on a centre and 1 point on a share nine times in ten, but another choice of orbitals often changes a share by 10 to 60% of itself, and typically moves a centre by 0.1 eV, or by 0.3 for an early metal's d and 0.7 for a metal's p."}, "notes": ["Our DFT code projects the states on free atoms' orbitals, made orthogonal by Löwdin's method, and our own script averages over energy, so counts and shares are approximate.", "A shell's centre is the mean energy of the middle 80% of its filled states, over all its element's atoms, and its marks are the means around their 10% and 90% points. Its count includes its share of the bonds, so a formally empty shell has one too.", "Energies are from the Fermi level, and states are counted down to −12 eV, or −17 for Ti 3d. A shell may have gaps between its marks, so its centre is a mean and needn't be a level. Weight in a distant band can pull a mark far out, and the centre too.", "Densities of states are of both spins, and are converged to about 5%, except beside narrow peaks and in dips. Those at the Fermi level are averaged over about 0.1 eV, so beside a steep edge they take in its tail.", "The rest of the states lies in shells that aren't named, such as most elements' outer s, or in no orbital, as between the atoms. Most metals' empty p shells aren't projected on, so their neighbours' counts and shares take in part of that weight.", "The remaining notes are on the crystal's structure and ground state.", "r²SCAN puts the magnetic metals Cr, Fe and Co too low in energy beside many of their compounds, so one that has been made can seem unstable, most of all where that element is among its competing phases.", "r²SCAN can give a metal moments that are too large, or that the real one lacks, and can choose the wrong order."], "values": {"filled_shells": {"Ti 3d": {"electrons_per_atom": 3.0, "centre_eV": -1.74, "lower_mark_eV": -4.3, "upper_mark_eV": -0.3}, "Co 3d": {"electrons_per_atom": 7.8, "centre_eV": -2.51, "lower_mark_eV": -3.8, "upper_mark_eV": -1.2}, "Ag 4d": {"electrons_per_atom": 9.7, "centre_eV": -5.39, "lower_mark_eV": -6.2, "upper_mark_eV": -4.2}}, "states_at_the_fermi_level_per_eV_per_atom": 0.81, "mean_states_per_eV_per_atom_in_ranges_from_the_fermi_level": {"−1.5 to 0 eV": 0.78, "−0.3 to 0 eV": 0.79, "0 to 0.3 eV": 1.02, "0 to 1.5 eV": 1.08}, "shares_at_the_fermi_level_percent": {"Ti 3d": 75, "Co 3d": 9, "Ag 4d": 2, "the rest": 14}, "states_at_the_fermi_level_per_eV_per_atom_of_its_element": {"Ti 3d": 1.21, "Co 3d": 0.28, "Ag 4d": 0.067}}, "structure": {"cell": {"a": 2.904, "c": 7.222}, "sites": [["Ti", "2g", 0, 0, 0.2132], ["Co", "1c", 0.5, 0.5, 0], ["Ag", "1d", 0.5, 0.5, 0.5]], "relaxed_in": "r²SCAN", "starting_structure": "a calculated one from the Alexandria database"}, "ground_state": {"method": "r²SCAN", "program": "our DFT code", "energy_above_hull_meV_per_atom": 117, "magnetic_order": "ferromagnetic"}, "notes_on_the_results": {"notes": ["Within 1.5 eV of the Fermi level the density of states, per eV and atom and averaged over about 0.1 eV, is highest (1.45) at the upper end of that range. Within 1.5 eV of the Fermi level it is lowest (0.57) at −0.75 eV."]}, "run_times": {"this_property": ["Our DFT code, r²SCAN single point with density of states (4 atoms, 720 k-points, 4,761-point k-mesh for the density of states, spin-polarised): 81 s on 4 vCPUs (Intel Xeon)."]}}